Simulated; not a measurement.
{"formula": "Ca8Al", "space_group": "I4/mmm", "property": "optical response and colour of a metal", "method": {"name": "r²SCAN", "program": "dft", "known_error": "In our tests on 21 metals, its reflectance near 633 nm missed the measured one by 4 percentage points in the median, but by 19 to 28 in copper, TiN and AuAl₂, and in an earlier test by 38 in VN."}, "notes": ["The spectrum is that of independent particles, without local fields or spin–orbit coupling. The free electrons' damping isn't calculated, but taken as 0.1 eV. The transitions between bands are smeared by 0.1 eV, and their lifetimes, which would smooth peaks and dips, are left out.", "A reflectance is a flat surface's at normal incidence, and the colour is that of its mirror reflection in daylight. They and ε are means over polarisations. The film is free-standing and has that mean ε, and the sunlight is AM1.5G. The sphere is far smaller than the wavelength, and a value for a range is a mean over photon energy.", "The lowest plasmon is taken as the first energy at which ε₁ rises through zero with an ε₂ under 2, or under 5 if that zero is sharp. The strongest peak of energy loss can lie far higher. Over 8 eV ε₁ often grazes zero, so the plasmon can be many eV wide, and another zero could have counted. Its energy hasn't been tested against measurement."], "values": {"unscreened_plasma_energy_of_free_electrons_eV": 2.95, "least_unscreened_plasma_energy_over_polarisations_eV": 2.86, "polarisation_of_plasmon_and_onset": "none, as they are those of the mean ε", "lowest_plasmon_eV": 9.21, "interband_onset_eV": null, "reflectance_percent": {"450 nm": 54, "550 nm": 71, "633 nm": 73, "650 nm": 74}, "permittivity_at_633_nm": {"ε1": -10, "ε2": 6.6}, "interband_ε2": {"0.5 eV": 96, "0.75 eV": 44, "1 eV": 25, "1.25 eV": 18, "1.5 eV": 15, "2 eV": 6.1, "3 eV": 3.1, "5 eV": 2.2}, "plasmonic_quality_−ε1/ε2_at_633_nm": 1.5, "colour_CIELAB": {"L*": 87, "a*": -4, "b*": 13, "C*": 14}, "sunlight_absorbed_by_an_opaque_piece_percent": 31, "daylight_through_a_10_nm_film_percent": 55, "width_of_hyperbolic_range_eV": 0.0, "absorption_of_a_small_sphere_in_water_um2_per_um3": {"400 to 700 nm": 57, "700 to 1350 nm": 5.8}, "mean_interband_ε2_from_800_to_2500_nm": 35}, "structure": {"cell": {"a": 11.253, "c": 5.343}, "sites": [["Ca", "8h", 0.3455, 0.3455, 0], ["Ca", "8i", 0.3214, 0, 0], ["Al", "2a", 0, 0, 0]], "relaxed_in": "r²SCAN", "starting_structure": "a calculated one from the Alexandria database"}, "ground_state": {"method": "r²SCAN", "program": "dft", "energy_above_hull_meV_per_atom": 68, "magnetic_order": "none"}, "notes_on_the_results": {"notes": ["The free electrons' plasma energy is 2.95 eV (2.9 across c and 3.1 along c). With the transitions between bands, the lowest plasmon lies at 9.21 eV, where the mean ε₁ rises through zero and ε₂, with the free electrons' part, is 0.23.", "Up to 8 eV, the mean ε₂ of the transitions between bands has a local peak of 2.7 at 5.4 eV. It is already over 1 at 0.3 eV, the lowest energy that is looked at, so no onset is given. A clear window, in which it stays under 1 just above the plasmon, is looked for only where the plasmon lies under 5 eV.", "At 633 nm, depending on the polarisation, it reflects 75% across c and 69% along c, a contrast of 6 points.", "Between 0.5 and 5 eV, a small sphere of it in water absorbs with its most prominent peak at 2.69 eV, where its cross-section for each volume is 100 μm² per μm³ and ε is −3.4 + 2.5i. The sphere's plasmon needs ε₁ near −3.5 and a small ε₂.", "From 0.33 eV to 0.38 eV, ε₁ is negative for one polarisation and positive for another. But to count as hyperbolic it has to be larger in size than ε₂ in both, and no such range is 0.05 eV wide. Within that stretch it comes nearest at 0.36 eV, where ε is 2.9 + 133i across c and −38 + 83i along c."]}, "run_times": {"this_property": ["r²SCAN single point with independent-particle optics (9 atoms, 180 k-points, 90-point k-mesh for the optics, 173 bands, k·p interpolation between the k-points): 61 s on 4 vCPUs (AMD EPYC)."]}}